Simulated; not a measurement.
{"formula": "BaInGaF6", "space_group": "P3m1", "property": "point defect", "of": {"defect": "In on Ba's site"}, "method": {"name": "r²SCAN supercell at one k-point, searched from several starting structures in PBEsol, corrected for its size, and set against HSE06's band edges", "program": "VASP 6.6.1, with our DFT code for the band edges and the permittivity, and pydefect 0.10.1 for the correction"}, "notes": ["Charges from +1 to −3 were calculated, in a supercell of 54 atoms whose images lie 9.9 Å apart. There, at one mean-value k-point, away from Γ, VASP relaxed 18 defect structures with PBEsol, and then, with r²SCAN, the best at each charge that the defect held. A relaxation stops, often at its first step in the second functional, once it is predicted to gain under 4 meV more in the first or 8 meV in the second, and that gain is counted. One that runs out of steps may have up to 50 meV left. The size correction (after Kumagai and Oba) uses a static permittivity of 19 to 29 by axis.", "Only the nearest neighbours are listed, so longer bonds may be left out.", "The remaining notes are on the crystal's structure and ground state.", "The gap of a halide in r²SCAN is typically 25 to 35% too narrow, by our tests."], "caution": "Some of these results are doubtful; see the notes after them.", "structure": {"cell": {"a": 5.736, "c": 4.709}, "sites": [["Ba", "1a", 0, 0, 0], ["In", "1b", "1/3", "2/3", 0.4682], ["Ga", "1c", "2/3", "1/3", 0.6732], ["F", "3d", 0.5093, 0.4907, 0.9032], ["F", "3d", 0.8302, 0.1698, 0.4653]], "relaxed_in": "r²SCAN", "starting_structure": "a calculated one from the Alexandria database"}, "values": {"stable_charges": null, "transition_levels": null, "formation_energy_with_fermi_level_at_valence_band_top_eV": null, "formation_energy_with_fermi_level_in_mid_gap_eV": null}, "ground_state": {"method": "r²SCAN", "program": "our DFT code", "energy_above_hull_meV_per_atom": 43, "magnetic_order": "none"}, "notes_on_the_results": {"notes": ["The band edges are HSE06's, by our DFT code, 4.8 eV apart. Aligned by the mean electrostatic potential, HSE06's valence-band top lies 0.38 eV below r²SCAN's, and its conduction-band bottom 0.28 eV above r²SCAN's, whose gap is 4.15 eV with the supercell's settings. Unless it is said below, a deep level stays put while those edges move, so its depth changes by that edge's shift.", "The defect's levels aren't settled, since at a charge of +1 the whole cell rearranged. Started from the same rearrangement, the perfect supercell gains nothing that matters in PBEsol, so the rearrangement is the defect's own, and reaches too far for this cell.", "The study goes on without counting those runs of the defect, so none of the numbers below is settled. That leaves no calculated state at a charge of +1, though one there may be stable. It may lie far lower, so any formation energy below may be far too high, and any charge beyond those that were calculated is a guess. As the Fermi level rises through the gap, the defect's charge goes from 0 to −1, then −3. (0/−1) lies 1.63 eV above the valence-band top and 3.18 eV below the conduction-band bottom: its hole traps itself on a single In (one with 6 F neighbours). That comes from the closed shell's own orbital, counted from the band edge, which avoids the self-interaction that spreads such a carrier. This level moves with that edge, so HSE06's shift is no part of its depth. (−1/−3) lies 3.16 eV above the valence-band top and 1.65 eV below the conduction-band bottom. It takes more than one electron at once (negative U), and there the charge −2 lies 0.92 eV higher.", "At a charge of −1, it has 9 F at 2.62 to 3.19 Å, where Ba had 12 F at 2.76 to 3.03 Å (of which 3 F are now 3.26 to 3.37 Å away), and lies 0.3 Å off the site. At a charge of −3, it has 6 F at 2.50 to 3.05 Å and 1 Ga at 3.00 Å, where Ba had 12 F at 2.76 to 3.03 Å (of which 6 F are now 3.16 to 3.58 Å away), and lies 0.8 Å off the site, and 2 F atoms have moved 0.8 to 0.9 Å off their sites. At a charge of 0 the defect has the trapped hole. 65% of its orbital is on one In. The In's 6 bonds to F, of 2.62 to 2.87 Å, shorten by between 0.04 and 0.39 Å. The In moves 0.40 Å relative to those neighbours.", "Formation energy, not settled: −0.67 eV with the Fermi level in mid-gap (0.11 eV at the valence-band top and −6.38 eV at the conduction-band bottom), under the conditions of growth that favour the defect most, with chemical potentials, counted from the elements at 0 K, of 0.00 eV for In and −5.57 eV for Ba, in equilibrium with elemental In, solid InF₂ from Alexandria, solid BaGaF₅ from the Materials Project and solid InGaF₆ from Alexandria. Under the conditions that favour it least, it costs 0.12 eV more. Where the energy is below zero, the defect would form until it had moved the Fermi level. These energies put the crystal 43 meV per atom above its competing phases of other formulas, so it is taken as level with them, which narrows the chemical potentials' range or fixes them.", "At a charge of 0 the defect can capture an electron from the conduction-band bottom, which frees 3.18 eV. Its luminescence isn't settled, since its levels aren't, so these numbers are only for information. The atoms then move, by 5.8 amu^½ Å in mass-weighted distance, and give 1.59 eV to phonons, so the emission peaks at 1.59 eV. Of that relaxation, 0.59 eV is the correction for the cell's size, mostly for the ions' polarisation beyond it. The motion and its forces are only those within the cell. By the forces that set off that motion, the phonons' mean energy is 38 meV, and so the Huang–Rhys factor is 42. That makes the band 0.58 eV wide at half its height in the cold, and 0.73 eV at 300 K. The two states' parabolas cross 0.40 eV up, which is the classical barrier to capture without light. Any error in HSE06's gap passes into these energies.", "At a charge of +1 and −3 at least one starting structure didn't settle, or rearranged the whole cell, and is left out.", "These further numbers aren't settled. A state at a charge of +1 isn't counted, since the whole cell rearranged. If it is counted, then by r²SCAN's own states, at +1, 0, −1, −2 and −3, without the trapped one, (+1/−1) lies 1.05 eV above the valence-band top."], "on_the_method": {"known_error": "This sort of defect wasn't checked systematically, but donors' levels deeper than 0.1 eV were 0.4 eV from measured ones on average, and anion vacancies' 0.6 eV; formation energies were 0.5 eV off for Schottky and Frenkel pairs, nearly all in halides, and a like calculation of neutral oxygen vacancies was 0.8 eV off."}}, "run_times": {"this_property": ["Our DFT code, r²SCAN single point (9 atoms, 80 k-points): 8 s on 4 vCPUs (Intel Xeon).", "Our DFT code, HSE06 single point (9 atoms, 48 k-points): 15 s on 16 vCPUs (Intel Xeon).", "Our DFT code, r²SCAN single point with band energies (9 atoms, 150 k-points, bands at 4 k-points): 9 s on 4 vCPUs (Intel Xeon).", "Our DFT code, r²SCAN DFPT Γ-point phonons, permittivity and Born charges with their ground state (9 atoms, 80 k-points, further k-points of its own for the field's response): 34 s on 16 vCPUs (Intel Xeon).", "pydefect, finite-size charge corrections, 29 runs: 2 to 3 s each on 4 vCPUs, summing to 67 s.", "Its runs, timed or not, include those on the perfect crystal, and any on an element, but not those behind its hull of competing phases."]}}